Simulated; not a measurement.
{"material": "Fm-3m ErAs(100) on P4₁2₁2 Ti₅Si₄(001)", "family": "joints between two conductors", "design": {"substrate": "Ti5Si4", "film": "ErAs", "fit": 1}, "method": "One abrupt interface between two stoichiometric slabs in vacuum, at 0 K, with the film strained to the substrate. Indices are on the axes of each space group's standard setting. Each crystal was relaxed beforehand in r²SCAN+rVV10 in VASP. The learned potential PET-MAD ranked its faces and endings, and with D3 chose the arrangement, and but for magnetic metals and some other magnets set the film's thinning and inner displacements and each slab's far face, which DFT holds as they are. r²SCAN+rVV10 in our DFT code (PAW, 480 eV, dipole correction) relaxed up to 6 Å on each side of the interface, and the same atoms of each slab alone, for up to three pairs of endings. The values are those of the pair with the highest work of separation less the cost of its two cuts, which is the potential's less what the bare slabs gain in DFT.", "check_against_measurements": {"summary": "The works were compared with published values for 30 pairs. The 6 pairs of solid elements, whose values rest on estimated surface energies, were 0.27 J/m² off (root mean square), but the 24 of a metal on a carbide, nitride or boride, mostly measured as liquid drops and then raised by 28% (the median by which the solid metals' calculated surface energies exceed their liquids' measured surface tensions), were 1.3 J/m² too high on average, and their differences hardly beat predicting none (1.15 against 1.26 J/m²). The work functions of 41 faces, nearly all of elements, were 0.31 eV off, and 0.11 eV too low on average. Works between other compounds, and the distance, are unchecked. About a fifth of the library was added after this comparison: most of its magnets, ordered alloys and semimetals, every crystal of over 24 atoms, and those with Pr, Nd or a noble gas.", "properties": {"work of separation": {"bar": "missed, with an error in a change of 1.18 J/m², against a bar of 0.45 and 1.44 for predicting no change", "least_change_taken_as_resolved": "1.45 J/m²"}, "contact potential": {"bar": "missed, with an error in a change of 0.41 eV, against a bar of 0.30 and 0.82 for predicting no change", "least_change_taken_as_resolved": "0.45 eV"}}}, "known_limit": "Where our DFT code holds a lanthanide's 4f shell in the core, it uses pslibrary's PAW files with an added f projector. That projector was set by agreement with VASP, so a repeat in VASP isn't wholly independent.", "warnings": ["The 4f electrons of Er are held in the core, as for a trivalent atom, by pslibrary's PAW files with an added f projector that was set by agreement with VASP.", "Only those faces of Ti₅Si₄ that have small cells were tried, so it may have one of lower energy.", "Nothing tests how far the two crystals would react in time, or whether this interface could be grown. Other faces, endings or oxygen contents can give very different values."], "caution": "Some of these results are doubtful; see the notes after them.", "substrate": {"formula": "Ti5Si4", "space_group": "P4_12_12", "lattice_lengths_A": [6.679, 6.679, 12.144], "face": "(001)", "cells_in_the_ending": 1, "outer_planes_before_relaxing": "Ti, Ti at 0.4 Å, Si₂ at 0.9 Å, Ti₂ at 1.5 Å", "on_the_relaxed_bare_face": "each element's outermost atom lies at a depth of 0.0 Å for Ti and 0.4 Å for Si", "bare_work_function_eV": 3.6}, "film": {"formula": "ErAs", "space_group": "Fm-3m", "lattice_lengths_A": [5.739, 5.739, 5.739], "face": "(100)", "cells_in_the_ending": 1, "outer_planes_before_relaxing": "ErAs, ErAs at 2.9 Å", "on_the_relaxed_bare_face": "each element's outermost atom lies at a depth of 0.0 Å for As and 0.2 Å for Er", "note": "The lattice lengths are the unstrained crystal's, and the bare levels the strained film's.", "bare_work_function_eV": 4.14}, "fit": "5 cells of ErAs(100) on 2 of Ti₅Si₄(001), with [031] along [110], in 89.2 Å² and 122 atoms; the film is strained by +4.1% and +4.1% in the plane and −1.1% along its normal", "values": {"work_of_separation_J_per_m2": 1.71, "shortest_distance_across_A": 2.51, "contact_potential_eV": 0.54}, "standard_errors": {}, "definitions": {"work_of_separation_J_per_m2": "The energy to part the interface into two relaxed slabs, with the film still strained.", "shortest_distance_across_A": "The shortest distance between an atom of the substrate and one of the film.", "contact_potential_eV": "The film's work function less the substrate's, on the bare faces that join."}, "search": ["the learned potential PET-MAD, with D3's dispersion, relaxed 48 placings of 3 pairs of endings, and has a work of separation of 1.79 J/m² for this one", "Ti₅Si₄ ends, before relaxing and in one cell of its face, in Ti, Ti at 0.4 Å, Si₂ at 0.9 Å, Ti₂ at 1.5 Å", "ErAs ends, before relaxing and in one cell of its face, in ErAs, ErAs at 2.9 Å", "the potential has no spin, and was given Y in place of Er"], "other_endings": ["in the same DFT with Ti₅Si₄ ending in Ti, Si₂ at 0.5 Å, Ti₂ at 1.1 Å, Si₂ at 1.8 Å, which ranks 0.05 J/m² behind: contact potential −0.28 eV and work of separation 1.66 J/m², with a bare work function of 4.42 eV for Ti₅Si₄ and As–Si nearest across (its joined cell's furthest atom, of Er, moved 0.32 Å)", "in the same DFT with Ti₅Si₄ ending in Si, Ti at 0.4 Å, Ti at 0.8 Å, Ti at 1.2 Å (the cut goes through a plane of Si₂, and leaves it partly filled, with Si), which ranks 0.13 J/m² behind: contact potential +0.12 eV and work of separation 1.73 J/m², with a bare work function of 4.03 eV for Ti₅Si₄ and As–Si nearest across (its joined cell's furthest atom, of Si, moved 1.47 Å; less sure, for a rearranged joined cell)"], "bonding": "shortest distance across 2.51 Å (As–Si, the film's atom first); contacts within 1.17 times their covalent radii and 0.7 Å of both atoms' shortest: As–Si 1.1 per nm² at 2.51 Å, As–Ti 10.1 per nm² at 2.51–2.99 Å, Er–Si 7.8 per nm² at 2.84–3.30 Å, Er–Ti 9.0 per nm² at 2.97–3.40 Å", "structure": {"cell_A": [[6.679, 6.679, 0.0], [-6.679, 6.679, 0.0], [0.0, 0.0, 38.4]], "symbols": "Ti Si Si Ti Ti Si Si Ti Ti Ti Si Si Ti Ti Si Si Ti Ti Ti Si Si Ti Ti Si Si Ti Ti Ti Si Si Ti Ti Si Si Ti Ti Ti Si Si Ti Ti Si Si Ti Ti Ti Si Si Ti Ti Si Si Ti Ti Ti Si Si Ti Ti Si Si Ti Ti Ti Si Si Ti Ti Si Si Ti Ti Er As Er As Er As Er As Er As Er As Er As Er As Er As Er As Er As Er As Er As Er As Er As Er As Er As Er As Er As Er As Er As Er As Er As Er As Er As", "substrate_atoms": 72, "positions_from_the_learned_potential_A": [[-3.35, 7.69, 6.89], [-1.52, 9.55, 6.8], [1.51, 5.89, 7.18], [-0.05, 7.73, 7.64], [3.36, 4.35, 7.7], [1.94, 2.44, 8.35], [4.74, 6.33, 8.42], [-0.03, 11.05, 8.7], [-2.2, 8.86, 9.21], [-4.34, 6.73, 9.65], [0.28, 2.02, 9.98], [4.31, 4.7, 10.12], [2.36, 3.32, 10.71], [-0.99, 6.71, 10.76], [0.94, 5.3, 11.29], [-3.03, 8.02, 11.48], [-1.03, 10.0, 11.85], [1.14, 1.14, 12.24], [3.32, 5.65, 12.63], [1.34, 3.65, 13.0], [-1.37, 7.63, 13.18], [0.02, 5.69, 13.7], [-3.36, 9.04, 13.75], [-1.97, 10.98, 14.36], [-4.67, 6.97, 14.47], [0.05, 2.33, 14.83], [2.2, 4.49, 15.3], [4.44, 6.74, 15.68], [-0.32, 11.41, 16.03], [-4.25, 8.67, 16.08], [-2.3, 10.02, 16.83], [1.0, 6.6, 16.91], [-0.9, 8.07, 17.21], [3.14, 5.39, 17.54], [1.14, 3.45, 17.68], [5.54, 5.67, 18.24], [3.33, 7.69, 6.89], [-1.52, 2.88, 6.8], [-5.16, 5.89, 7.18], [-0.05, 1.05, 7.64], [-3.32, 4.35, 7.7], [1.94, 9.12, 8.35], [-1.94, 6.33, 8.42], [-0.03, 4.37, 8.7], [4.48, 8.86, 9.21], [2.34, 6.73, 9.65], [0.28, 8.7, 9.98], [-2.37, 4.7, 10.12], [2.36, 10.0, 10.71], [5.69, 6.71, 10.76], [0.94, 11.98, 11.29], [3.65, 8.02, 11.48], [-1.03, 3.32, 11.85], [1.14, 7.82, 12.24], [-3.36, 5.65, 12.63], [1.34, 10.33, 13.01], [5.3, 7.64, 13.17], [0.02, 12.37, 13.69], [3.31, 9.02, 13.81], [-1.97, 4.28, 14.35], [2.0, 6.97, 14.53], [0.04, 9.01, 14.86], [2.19, 11.16, 15.29], [-2.3, 6.63, 15.64], [-0.31, 4.68, 16.0], [2.4, 8.64, 16.22], [-2.34, 3.4, 16.85], [-5.69, 6.7, 16.8], [-0.84, 1.53, 17.38], [-3.72, 5.47, 17.55], [1.0, 10.16, 17.73], [-1.2, 5.51, 18.18], [-1.66, 7.22, 31.46], [-4.33, 8.56, 31.6], [-4.33, 8.56, 28.7], [-1.66, 7.22, 28.66], [-1.66, 7.23, 25.8], [-4.34, 8.56, 25.8], [-4.33, 8.57, 22.93], [-1.66, 7.24, 22.84], [-1.57, 7.78, 20.02], [-4.37, 8.65, 19.9], [3.68, 4.55, 31.46], [1.01, 5.89, 31.6], [1.01, 5.89, 28.7], [3.68, 4.55, 28.66], [3.68, 4.55, 25.8], [1.01, 5.89, 25.8], [0.98, 5.94, 22.9], [3.64, 4.57, 23.02], [3.46, 4.5, 20.28], [0.85, 5.63, 19.65], [-5.67, 5.88, 31.46], [5.02, 7.22, 31.6], [5.02, 7.23, 28.7], [-5.67, 5.89, 28.66], [-5.67, 5.89, 25.8], [5.01, 7.23, 25.8], [4.94, 7.25, 23.03], [-5.6, 5.88, 22.96], [-5.34, 5.98, 20.15], [5.23, 6.93, 20.35], [-0.32, 3.21, 31.46], [-3.0, 4.55, 31.6], [-3.0, 4.55, 28.7], [-0.32, 3.21, 28.66], [-0.33, 3.22, 25.8], [-3.0, 4.55, 25.8], [-3.0, 4.49, 22.93], [-0.35, 3.24, 22.94], [-0.45, 2.89, 20.16], [-3.09, 4.07, 19.52], [2.35, 8.56, 31.46], [-0.32, 9.9, 31.6], [-0.33, 9.9, 28.7], [2.35, 8.56, 28.66], [2.34, 8.56, 25.8], [-0.33, 9.9, 25.8], [-0.27, 9.94, 22.91], [2.32, 8.55, 22.8], [2.93, 7.92, 19.17], [-0.43, 10.31, 19.87]], "relaxed_positions_A": [[-3.35, 7.69, 6.89], [-1.52, 9.55, 6.8], [1.51, 5.89, 7.18], [-0.05, 7.73, 7.64], [3.36, 4.35, 7.7], [1.94, 2.44, 8.35], [4.74, 6.33, 8.42], [-0.03, 11.05, 8.7], [-2.2, 8.86, 9.21], [-4.34, 6.73, 9.65], [0.28, 2.02, 9.98], [4.31, 4.7, 10.12], [2.36, 3.32, 10.71], [-0.99, 6.71, 10.76], [0.94, 5.3, 11.29], [-3.03, 8.02, 11.48], [-1.03, 10.0, 11.85], [1.14, 1.14, 12.24], [3.32, 5.65, 12.63], [1.33, 3.65, 13.01], [-1.38, 7.62, 13.18], [0.01, 5.68, 13.72], [-3.37, 9.02, 13.76], [-1.98, 10.96, 14.33], [-4.68, 6.95, 14.47], [0.02, 2.34, 14.86], [2.2, 4.48, 15.3], [4.43, 6.73, 15.7], [-0.35, 11.37, 16.01], [-4.28, 8.63, 16.09], [-2.35, 9.98, 16.78], [1.0, 6.59, 16.88], [-0.87, 8.08, 17.24], [3.13, 5.38, 17.55], [1.15, 3.43, 17.69], [5.53, 5.59, 18.24], [3.33, 7.69, 6.89], [-1.52, 2.88, 6.8], [-5.16, 5.89, 7.18], [-0.05, 1.05, 7.64], [-3.32, 4.35, 7.7], [1.94, 9.12, 8.35], [-1.94, 6.33, 8.42], [-0.03, 4.37, 8.7], [4.48, 8.86, 9.21], [2.34, 6.73, 9.65], [0.28, 8.7, 9.98], [-2.37, 4.7, 10.12], [2.36, 10.0, 10.71], [5.69, 6.71, 10.76], [0.94, 11.98, 11.29], [3.65, 8.02, 11.48], [-1.03, 3.32, 11.85], [1.14, 7.82, 12.24], [-3.36, 5.65, 12.63], [1.34, 10.33, 13.01], [5.3, 7.64, 13.19], [0.0, 12.36, 13.7], [3.3, 9.02, 13.81], [-1.99, 4.28, 14.37], [2.0, 6.98, 14.53], [0.05, 9.0, 14.86], [2.17, 11.15, 15.3], [-2.32, 6.63, 15.69], [-0.34, 4.69, 16.03], [2.39, 8.64, 16.23], [-2.34, 3.38, 16.89], [-5.72, 6.66, 16.77], [-0.86, 1.49, 17.46], [-3.74, 5.47, 17.59], [0.99, 10.16, 17.74], [-1.24, 5.54, 18.23], [-1.65, 7.28, 31.37], [-4.32, 8.62, 31.51], [-4.32, 8.62, 28.61], [-1.65, 7.28, 28.57], [-1.66, 7.29, 25.71], [-4.33, 8.62, 25.71], [-4.31, 8.63, 22.89], [-1.64, 7.31, 22.78], [-1.56, 7.91, 19.99], [-4.34, 8.73, 19.93], [3.69, 4.61, 31.37], [1.02, 5.95, 31.51], [1.02, 5.95, 28.61], [3.69, 4.61, 28.57], [3.69, 4.62, 25.71], [1.01, 5.95, 25.71], [0.98, 6.0, 22.86], [3.65, 4.62, 22.97], [3.48, 4.56, 20.28], [0.85, 5.66, 19.66], [-5.66, 5.95, 31.37], [5.03, 7.29, 31.51], [5.03, 7.29, 28.61], [-5.66, 5.95, 28.57], [-5.66, 5.95, 25.71], [5.02, 7.29, 25.71], [4.94, 7.3, 22.98], [-5.57, 5.94, 22.9], [-5.35, 6.08, 20.1], [5.22, 6.98, 20.31], [-0.32, 3.28, 31.37], [-2.99, 4.61, 31.51], [-2.99, 4.62, 28.61], [-0.32, 3.28, 28.57], [-0.32, 3.28, 25.71], [-2.99, 4.62, 25.71], [-3.0, 4.55, 22.89], [-0.36, 3.3, 22.9], [-0.44, 2.92, 20.17], [-3.09, 4.1, 19.58], [2.36, 8.62, 31.37], [-0.32, 9.96, 31.51], [-0.32, 9.96, 28.61], [2.35, 8.62, 28.57], [2.35, 8.62, 25.71], [-0.32, 9.96, 25.71], [-0.23, 10.01, 22.88], [2.33, 8.6, 22.76], [2.96, 7.91, 19.08], [-0.35, 10.38, 19.97]], "largest_force_eV_per_A": 0.022}, "notes_on_the_results": {"warnings": ["ErAs has few states at its Fermi level, which its faces, strain or doping can therefore move, and it's calculated without spin–orbit coupling.", "The joined cell has rearranged, moving an atom of Er in ErAs by 1.3 Å, and another search could end elsewhere."]}, "run_times": ["structure search with the learned potential PET-MAD and D3 (122 atoms): 211 s on 16 vCPUs (AMD EPYC).", "r²SCAN+rVV10 relaxation of a slab in our DFT code, 7 runs (50 to 122 atoms): 84 to 345 s each on 16 vCPUs (AMD EPYC, Intel Xeon).", "r²SCAN+rVV10 single point of a slab in our DFT code, 3 runs (122 atoms): 232 to 383 s each on 60 vCPUs (AMD EPYC, Intel Xeon).", "r²SCAN+rVV10 single point of a slab in our DFT code, 4 runs (50 to 72 atoms): 83 to 170 s each on 16 vCPUs (AMD EPYC)."]}